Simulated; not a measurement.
{"formula": "Ca5Pd4Ag", "space_group": "P4/mmm", "property": "orbital make-up of the electronic states", "method": {"name": "r²SCAN, with Löwdin's projections of the states", "program": "our DFT code", "known_error": "In our tests on 61 crystals, our DFT code and VASP agreed within 0.05 eV on a centre and 1 point on a share nine times in ten, but another choice of orbitals often changes a share by 10 to 60% of itself, and typically moves a centre by 0.1 eV, or by 0.3 for an early metal's d and 0.7 for a metal's p."}, "notes": ["Our DFT code projects the states on free atoms' orbitals, made orthogonal by Löwdin's method, and our own script averages over energy, so counts and shares are approximate.", "A shell's centre is the mean energy of the middle 80% of its filled states, over all its element's atoms, and its marks are the means around their 10% and 90% points. Its count includes its share of the bonds, so a formally empty shell has one too.", "Energies are from the Fermi level, and states are counted down to −12 eV. A shell may have gaps between its marks, so its centre is a mean and needn't be a level. Weight in a distant band can pull a mark far out, and the centre too.", "Densities of states are of both spins, and are converged to about 5%, except beside narrow peaks and in dips. Those at the Fermi level are averaged over about 0.1 eV, so beside a steep edge they take in its tail.", "The empty d shell of Ca is projected on for the shares, and not for the counts.", "The d shell of Ca is wide enough to take in part of the neighbours' states, so its weight at the Fermi level can be too high."], "caution": "Some of these results are doubtful; see the notes after them.", "values": {"filled_shells": {"Pd 4d": {"electrons_per_atom": 9.7, "centre_eV": -2.72, "lower_mark_eV": -3.3, "upper_mark_eV": -2.0}, "Ag 4d": {"electrons_per_atom": 9.9, "centre_eV": -5.02, "lower_mark_eV": -5.3, "upper_mark_eV": -4.7}}, "states_at_the_fermi_level_per_eV_per_atom": 0.31, "mean_states_per_eV_per_atom_in_ranges_from_the_fermi_level": {"−1.5 to 0 eV": 0.36, "−0.3 to 0 eV": 0.32, "0 to 0.3 eV": 0.3, "0 to 1.5 eV": 0.5}, "shares_at_the_fermi_level_percent": {"Ca 3d": 43, "Pd 4d": 13, "Ag 4d": 1, "the rest": 44}, "states_at_the_fermi_level_per_eV_per_atom_of_its_element": {"Ca 3d": 0.27, "Pd 4d": 0.1, "Ag 4d": 0.022}}, "structure": {"cell": {"a": 3.526, "c": 17.86}, "sites": [["Ca", "1a", 0, 0, 0], ["Ca", "2g", 0, 0, 0.1938], ["Ca", "2g", 0, 0, 0.3875], ["Pd", "2h", 0.5, 0.5, 0.0973], ["Pd", "2h", 0.5, 0.5, 0.292], ["Ag", "1d", 0.5, 0.5, 0.5]], "relaxed_in": "r²SCAN", "starting_structure": "a calculated one from the Alexandria database"}, "ground_state": {"method": "r²SCAN", "program": "our DFT code", "energy_above_hull_meV_per_atom": 20, "magnetic_order": "none"}, "notes_on_the_results": {"notes": ["Within 1.5 eV of the Fermi level the density of states, per eV and atom and averaged over about 0.1 eV, is highest (0.66) at +1.05 eV. Within 1.5 eV of the Fermi level it is lowest (0.28) at +0.10 eV.", "The rest of the states lies in shells that aren't named, such as most elements' outer s, or in no orbital, as between the atoms. At the Fermi level it is so large that the named shells are a poor description. Most metals' empty p shells aren't projected on, so their neighbours' counts and shares take in part of that weight."]}, "run_times": {"this_property": ["Our DFT code, r²SCAN single point with density of states, 2 runs (10 atoms, 300 k-points, 1,444-point k-mesh for the density of states): 16 to 20 s each on 16 vCPUs (AMD EPYC).", "Of these, the runs added for the analysis of the shells (methods run: r²SCAN) used 4.3 vCPU-minutes.", "Of these, the runs added for the analysis of the Fermi level (methods run: r²SCAN) used 5.3 vCPU-minutes.", "A calculation may also rest on runs that weren't added for it."]}}